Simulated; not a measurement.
{"formula": "LiSm2IrO6", "space_group": "P2_1/c", "property": "dielectric response", "method": {"name": "r²SCAN finite displacements for the vibrations and the Born charges, by forces and Berry phases, and HSE06 perturbation theory for the electronic permittivity, at 0 K, in its magnetic order and averaged over that order's domains", "program": "our DFT code", "known_error": "In our tests of this method on magnetic insulators in which HSE06 gave a value, most of them with a U, the electronic permittivity was typically 5% from the measured one (12 crystals, whose mean errors reached 10%), and the static one typically 7% (15, many measured at room temperature, whose mean errors reached 21%), but no tested crystal had 4f in the core or had a moment on a 4d or 5d metal."}, "notes": ["Perturbation theory here doesn't take r²SCAN with spin, so the electronic permittivity is HSE06's, on the same structure.", "The indices and the reflectance, at normal incidence, hold well below the gap and above the vibrations, and the polarisability is by Clausius and Mossotti's relation. A single permittivity is a mean over directions, and the single index and the reflectance follow from the mean electronic permittivity. The principal indices are listed lowest first, and the birefringence is their spread.", "Tensors have x along a and y in the plane of a and b, and a Born tensor is that of the atom at its site's listed position, with a row for each direction of the field. An element's sites are numbered in the structure's order.", "The listed frequencies are harmonic, at Γ and transverse, with each degenerate set given once. Stability away from Γ wasn't calculated.", "The values leave out spin–orbit coupling.", "The remaining notes are on the crystal's structure and ground state.", "Sm is calculated as trivalent, with its 4f electrons held in the core, so their moment and levels are left out. Its PAW file is pslibrary's, regenerated with an added f projector that was set by agreement with VASP.", "Sm's empty 4f level may really lie below the conduction band, and narrow the gap.", "The ground state's values with spin–orbit coupling are our DFT code's without it, plus the changes that VASP finds in r²SCAN, since our DFT code can't add it with our PAW files that hold 4f electrons in the core.", "The magnetic orders were compared without spin–orbit coupling, which is strong on Ir, and can change which is lowest.", "r²SCAN can choose the wrong magnetic order, or give one to a crystal that really has none."], "caution": "Some of these results are doubtful; see the notes after them.", "values": {"static_permittivity": 18.7, "electronic_permittivity": 5.19, "ionic_permittivity": 13.5, "refractive_index": 2.28, "principal_refractive_indices": [2.192, 2.296, 2.345], "birefringence": 0.153, "reflectance_below_the_gap": 0.152, "electronic_polarisability_Å3_per_formula_unit": 16.3, "static_permittivity_tensor": [[20.8, 0, 0.7], [0, 19.2, 0], [0.7, 0, 16.1]], "electronic_permittivity_tensor": [[5.07, 0, 0.23], [0, 5.5, 0], [0.23, 0, 5.01]], "born_charges_e": [{"site": "Li", "mean": 1.49, "tensor": [[1.41, 0.09, -0.21], [-0.24, 1.61, 0.09], [0.24, 0, 1.44]]}, {"site": "Sm", "mean": 4.06, "tensor": [[4.22, -0.07, 0.31], [0.52, 4.19, 0.37], [-0.05, 0.47, 3.76]]}, {"site": "Ir", "mean": 4.66, "tensor": [[4.31, 1.17, 0.28], [1.62, 5.18, 0.85], [0.96, 0.55, 4.49]]}, {"site": "O1", "mean": -2.31, "tensor": [[-2.89, 0.16, -0.47], [0.11, -2.09, 0.14], [-0.49, -0.11, -1.95]]}, {"site": "O2", "mean": -2.54, "tensor": [[-2.09, -0.7, -0.54], [-0.59, -3.41, -0.69], [-0.51, -0.47, -2.11]]}, {"site": "O3", "mean": -2.28, "tensor": [[-2.1, 0.22, 0.67], [0.32, -2.09, 0.14], [0.46, 0.4, -2.66]]}], "infrared_active_frequencies_cm-1": [76, 98, 106, 137, 142, 156, 158, 168, 177, 256, 267, 296, 310, 316, 321, 338, 339, 354, 354, 363, 373, 403, 409, 438, 450, 452, 490, 563, 564, 567, 590, 594, 623], "permittivity_that_each_adds": [0.0, 0.0, 0.2, 2.7, 0.3, 0.9, 0.42, 0.75, 0.76, 1.06, 0.38, 0.12, 0.53, 0.01, 0.62, 0.44, 0.38, 0.24, 0.57, 0.09, 0.35, 0.57, 0.36, 0.46, 0.02, 0.23, 0.01, 0.12, 0.34, 0.25, 0.09, 0.12, 0.15], "other_optical_frequencies_cm-1": [97, 104, 130, 138, 144, 160, 241, 247, 271, 274, 298, 301, 368, 374, 399, 430, 433, 466, 533, 556, 575, 614, 645, 687], "highest_polar_longitudinal_frequency_cm-1": 711}, "structure": {"cell": {"a": 5.336, "b": 5.72, "c": 9.215, "beta": 123.4}, "sites": [["Li", "2a", 0, 0, 0], ["Sm", "4e", 0.2269, 0.0755, 0.7453], ["Ir", "2d", 0.5, 0, 0.5], ["O", "4e", 0.1437, 0.1869, 0.4481], ["O", "4e", 0.2755, 0.7132, 0.4477], ["O", "4e", 0.3517, 0.032, 0.2503]], "relaxed_in": "r²SCAN", "starting_structure": "a measured one from the Crystallography Open Database"}, "ground_state": {"method": "r²SCAN", "program": "our DFT code", "energy_above_hull_meV_per_atom": 0, "magnetic_order_without_4f_moments": "antiferromagnetic"}, "notes_on_the_results": {"notes": ["Of the 13.5 that the ions add to the mean permittivity, 2.70 comes from the vibration at 137 cm⁻¹ (kinetic energy 46% Sm, 42% Ir and 11% O). The lowest vibration that adds 0.1 or more is at 106 cm⁻¹ (49% Ir and 41% Sm), and adds 0.20. The polar vibrations' mean frequency, weighted by what each adds and taken over inverse squares, is 198 cm⁻¹.", "The lowest optical vibration's kinetic energy is 55% Sm, 33% Ir and 12% O, and the highest one's 100% O.", "Where the gap without exact exchange is narrow or closed, as it is here, HSE06's electronic permittivity can be far off.", "The structure's symmetry forbids piezoelectricity.", "For comparison, the crystal was relaxed again and calculated wholly in PBEsol, with a U of 2.5 eV on Ir. Its volume there is 1.4% smaller. Its gap on the k-mesh is then 0.47 eV. That gives a mean electronic permittivity of 8.96 and a static one of 22.2, with the lowest vibration at 76 cm⁻¹. That relaxation, and any run in PBEsol with phonons or Berry phases, count in this record's times, but not in its values.", "The remaining notes are on the crystal's structure and ground state.", "The ground state's band edges weren't searched for again with spin–orbit coupling, so its gap with that may be too wide.", "Without a U, the gap in r²SCAN of a compound with moments on an open d shell can be several times too narrow.", "By the formula's charges, its Ir has four 5d electrons, and in an octahedron spin–orbit coupling usually leaves such an ion with no moment (J = 0). So the real crystal may well have no moments on Ir, and no order of them. In our tests K₂OsBr₆ and Ba₂YIrO₆ kept their moments even with the coupling, though both are really non-magnetic (Warzanowski et al., doi:10.1103/PhysRevB.108.125120, 2023; and Hammerath et al., arXiv:1707.06027, 2017)."]}, "run_times": {"this_property": ["Our DFT code, r²SCAN finite-difference Γ-point phonons with their ground state (40 atoms, 84 k-points, spin-polarised): 4.7 h on 16 vCPUs (AMD EPYC).", "Our DFT code, r²SCAN single point with Berry-phase polarisation, 61 runs (40 atoms, 140 k-points, spin-polarised): 57 s to 3.2 min each on 16 vCPUs (AMD EPYC), summing to 2.6 h.", "Our DFT code, HSE06 single point (40 atoms, 16 k-points, spin-polarised): 18 min on 16 vCPUs (AMD EPYC).", "Our DFT code, HSE06 DFPT permittivity and Born charges with their ground state (40 atoms, 16 k-points, spin-polarised): 75 min on 32 vCPUs (AMD EPYC).", "Our DFT code, PBEsol+U single point, 4 runs (40 atoms, spin-polarised): from 27 s (24 k-points) to 61 s (96 k-points) on 16 vCPUs (AMD EPYC), summing to 2.9 min.", "Our DFT code, PBEsol+U search for the lowest filling of the orbitals (40 atoms, 6 k-points, spin-polarised, light settings): 2.1 min on 4 vCPUs (AMD EPYC).", "Our DFT code, PBEsol+U relaxation (40 atoms, 48 k-points, spin-polarised, 6 steps): 3.1 min on 16 vCPUs (AMD EPYC).", "Our DFT code, PBEsol+U single point with band energies, 3 runs (40 atoms, 84 k-points, spin-polarised): from 84 s (bands at 27 k-points) to 2.9 min (bands at 100 k-points) on 16 vCPUs (AMD EPYC), summing to 6.0 min.", "Our DFT code, PBEsol+U DFPT Γ-point phonons, permittivity and Born charges with their ground state (40 atoms, 84 k-points, 720-point k-mesh for the field's response in a reduced basis, spin-polarised): 4.7 h on 32 vCPUs (Intel Xeon).", "Together these used 316 vCPU-hours."]}}